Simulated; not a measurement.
{"formula": "Ti4C3O", "space_group": "Cmmm", "property": "relaxed structure and formation energy", "method": {"name": "r²SCAN", "program": "dft", "known_error": "On alloys and other crystals with few anions or none in our tests, it missed measured formation enthalpies by 0.05 eV per atom and volumes by 1.5% on average. Its competing phases and elements may have used any of our builds. Put on one zero, their energies agreed within 0.13 meV per atom in nine of ten, but about one magnetic run in fifty ended in another state."}, "notes": ["A learned potential took the relaxation's first steps, and DFT finished it. No distortion of lower symmetry was looked for, except any that an order of spins or orbitals brings, so the crystal may be unstable against one.", "The hull is built from a list of measured and predicted phases of these elements, in the same method. Most of those were relaxed by a learned potential and then loosely by DFT, which in a few left the potential's cell as it was.", "In our tests the cohesive energies of 22 transition metals missed by 0.4 eV per atom on average, and a compound carries its elements' errors in proportion.", "The states at the Fermi level are averaged over about 0.1 eV.", "A label such as Ti1 counts that element's sites, in the structure's order.", "The formation energy is relative to ω-Ti (lower in r²SCAN than its usual form), graphite and O₂ molecules.", "Our list of phases has no other structure of this formula, so none was compared."], "values": {"formation_energy_eV_per_atom": -1.496, "energy_above_hull_meV_per_atom": 6, "cohesive_energy_eV_per_atom": 7.05, "band_gap_eV": 0.0, "states_at_fermi_level_per_eV_per_atom": 0.29, "unenhanced_sommerfeld_coefficient_mJ_per_K2_per_mol_of_atoms": 0.69, "density_g_per_cm3": 5.05, "volume_Å3_per_atom": 10.02, "magnetic_order": "none", "dimensions_of_bonding": 3, "is_polar": false, "nearest_neighbours_Å": {"Ti–C": 2.1, "Ti–O": 2.18}, "neighbours": {"Ti1": "4 C (2 at 2.10 and 2 at 2.16 Å) and 2 O at 2.21 Å [TiC₄O₂ octahedron]", "Ti2": "5 C (1 at 2.13 and 4 at 2.16 Å) and 1 O at 2.18 Å [TiC₅O octahedron]", "C1": "6 Ti (4 at 2.10 and 2 at 2.13 Å)", "C2": "6 Ti at 2.16 Å", "O": "6 Ti (2 at 2.18 and 4 at 2.21 Å)"}, "shortest_distances_of_other_pairs_Å": {"Ti–Ti": 2.91}, "lowest_mixture_of_other_formulas": [{"formula": "Ti6C5O", "space_group": "C2/m", "share_of_atoms": 0.5, "formation_energy_eV_per_atom": -1.343, "structure_is_by_analogy": true}, {"formula": "Ti3C2O", "space_group": "C2/m", "share_of_atoms": 0.5, "formation_energy_eV_per_atom": -1.662, "structure_is_by_analogy": true}], "energy_above_that_mixture_meV_per_atom": 6}, "structure": {"cell": {"a": 6.119, "b": 8.616, "c": 3.04}, "sites": [["Ti", "4g", 0.2623, 0, 0], ["Ti", "4j", 0, 0.2527, 0.5], ["C", "2c", 0.5, 0, 0.5], ["C", "4e", 0.25, 0.25, 0], ["O", "2d", 0, 0, 0.5]], "relaxed_in": "r²SCAN", "before_relaxation": {"source": "a calculated one from the Alexandria database", "space_group": "Cmmm", "cell": {"a": 6.143, "b": 8.647, "c": 3.05}, "sites": [["Ti", "4g", 0.2622, 0, 0], ["Ti", "4j", 0, 0.2529, 0.5], ["C", "2c", 0.5, 0, 0.5], ["C", "4e", 0.25, 0.25, 0], ["O", "2d", 0, 0, 0.5]]}}, "notes_on_the_results": {"notes": ["Through its 4 C and 2 O, Ti1 shares edges with 12 Ti, and corners with 6 Ti (Ti–C/O–Ti 180°). Through its 5 C and 1 O, Ti2 shares edges with 12 Ti, and corners with 6 Ti (Ti–C/O–Ti 180°).", "The relaxed crystal is itself among the listed phases, one from Alexandria.", "No lower state came from starting with parallel or opposed spins."]}, "run_times": {"relaxation_and_ground_state": ["The learned potential PET-MAD, first guess at the structure, which DFT may not use (8 atoms): 14 s on 4 vCPUs (AMD EPYC).", "r²SCAN single point, 11 runs: from 7 s (8 atoms, 384 k-points, light settings) to 24 s (16 atoms, 192 k-points, spin-polarised, light settings) on 4 vCPUs (AMD EPYC), summing to 2.6 min.", "r²SCAN relaxation, 2 runs (8 atoms): 7 s (432 k-points, 5 steps) and 9 s (1,024 k-points, 4 steps) on 16 vCPUs (AMD EPYC).", "r²SCAN single point with band energies (8 atoms, 600 k-points, bands at 454 k-points): 9 s on 16 vCPUs (AMD EPYC).", "Together these used 18 vCPU-minutes."]}}